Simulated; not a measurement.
{"formula": "YMg7Ni5", "space_group": "Imm2", "property": "relaxed structure and formation energy", "method": {"name": "r²SCAN", "program": "dft", "known_error": "On alloys and other crystals with few anions or none in our tests, it missed measured formation enthalpies by 0.05 eV per atom and volumes by 1.5% on average. Its competing phases and elements may have used any of our builds. Put on one zero, their energies agreed within 0.13 meV per atom in nine of ten, but about one magnetic run in fifty ended in another state."}, "notes": ["A learned potential took the relaxation's first steps, and DFT finished it. No distortion of lower symmetry was looked for, except any that an order of spins or orbitals brings, so the crystal may be unstable against one.", "The hull is built from a list of measured and predicted phases of these elements, in the same method. Most of those were relaxed by a learned potential and then loosely by DFT, which in a few left the potential's cell as it was.", "In our tests the cohesive energies of 22 transition metals missed by 0.4 eV per atom on average, and a compound carries its elements' errors in proportion.", "The states at the Fermi level are averaged over about 0.1 eV.", "A label such as Mg1 counts that element's sites, in the structure's order.", "The formation energy is relative to hcp Y (ferromagnetic in r²SCAN, unlike the real metal; the moments lower that metal by about 40 meV per Y atom), hcp Mg and ferromagnetic fcc Ni.", "Our list of phases has no other structure of this formula, so none was compared."], "values": {"formation_energy_eV_per_atom": -0.106, "energy_above_hull_meV_per_atom": 78, "cohesive_energy_eV_per_atom": 3.13, "band_gap_eV": 0.0, "states_at_fermi_level_per_eV_per_atom": 0.49, "unenhanced_sommerfeld_coefficient_mJ_per_K2_per_mol_of_atoms": 1.16, "density_g_per_cm3": 4.29, "volume_Å3_per_atom": 16.47, "magnetic_order": "none", "dimensions_of_bonding": 3, "is_polar": true, "nearest_neighbours_Å": {"Ni–Ni": 2.54, "Mg–Ni": 2.56, "Mg–Mg": 2.72, "Y–Mg": 2.84}, "neighbours": {"Y": "8 Mg at 2.84 to 3.26 Å and 6 Ni (4 at 3.02 and 2 at 3.06 Å)", "Mg1": "6 Ni (4 at 2.72 and 2 at 2.93 Å), 1 Y at 2.84 Å and 7 Mg (2 at 2.94, 1 at 2.96 and 4 at 3.18 Å)", "Mg2": "5 Mg (2 at 2.72, 1 at 2.96 and 2 at 3.16 Å), 4 Ni at 2.76 Å and 1 Y at 3.26 Å", "Mg3": "4 Ni at 2.69 Å and 6 Mg (2 at 2.72, 2 at 2.81 and 2 at 2.99 Å)", "Mg4": "5 Ni (2 at 2.56, 1 at 2.70 and 2 at 2.75 Å), 5 Mg at 2.81 to 3.16 Å and 2 Y at 3.23 Å", "Mg5": "5 Ni (2 at 2.64, 1 at 2.73 and 2 at 2.84 Å), 6 Mg at 2.90 to 3.18 Å and 1 Y at 3.11 Å", "Ni1": "4 Ni at 2.54 Å, 6 Mg (2 at 2.70, 2 at 2.73 and 2 at 2.93 Å) and 2 Y at 3.06 Å [icosahedron]", "Ni2": "3 Ni (2 at 2.54 and 1 at 2.73 Å), 7 Mg at 2.56 to 2.84 Å and 1 Y at 3.02 Å"}, "lowest_mixture_of_other_formulas": [{"formula": "YMgNi4", "space_group": "F-43m", "share_of_atoms": 0.462, "formation_energy_eV_per_atom": -0.337, "structure_is_from": "the Materials Project"}, {"formula": "Mg", "share_of_atoms": 0.308}, {"formula": "Mg2Ni", "space_group": "P6_222", "share_of_atoms": 0.231, "formation_energy_eV_per_atom": -0.123, "structure_is_from": "the Materials Project"}], "energy_above_that_mixture_meV_per_atom": 78}, "structure": {"cell": {"a": 5.269, "b": 8.972, "c": 9.057}, "sites": [["Y", "2a", 0, 0, 0], ["Mg", "2a", 0, 0, 0.3137], ["Mg", "2a", 0, 0, 0.6402], ["Mg", "2b", 0, 0.5, 0.2158], ["Mg", "4d", 0, 0.2966, 0.4524], ["Mg", "4d", 0, 0.3382, 0.9272], ["Ni", "2b", 0, 0.5, 0.6718], ["Ni", "8e", 0.241, 0.2376, 0.1895]], "relaxed_in": "r²SCAN", "before_relaxation": {"source": "a calculated one from the Alexandria database", "space_group": "Imm2", "cell": {"a": 5.311, "b": 9.031, "c": 9.133}, "sites": [["Y", "2a", 0, 0, 0], ["Mg", "2a", 0, 0, 0.3136], ["Mg", "2a", 0, 0, 0.639], ["Mg", "2b", 0, 0.5, 0.2137], ["Mg", "4d", 0, 0.2978, 0.4507], ["Mg", "4d", 0, 0.3381, 0.9257], ["Ni", "2b", 0, 0.5, 0.6699], ["Ni", "8e", 0.2402, 0.2381, 0.1881]]}}, "notes_on_the_results": {"notes": ["No lower state came from starting with parallel or opposed spins."]}, "run_times": {"relaxation_and_ground_state": ["The learned potential PET-OMat, first guess at the structure, which DFT may not use (13 atoms): 11 s on 4 vCPUs (AMD EPYC).", "r²SCAN single point, 6 runs (13 atoms): from 17 s (192 k-points, light settings) to 42 s (160 k-points, spin-polarised, light settings) on 4 vCPUs (Intel Xeon), summing to 3.0 min.", "r²SCAN single point, 4 runs: from 20 s (13 atoms, 500 k-points) to 53 s (26 atoms, 80 k-points, spin-polarised, light settings) on 16 vCPUs, summing to 2.4 min.", "r²SCAN relaxation, 2 runs (13 atoms): 18 s (160 k-points, 5 steps) and 36 s (500 k-points, 4 steps) on 16 vCPUs (Intel Xeon).", "r²SCAN single point with band energies (13 atoms, 256 k-points, bands at 228 k-points): 31 s on 16 vCPUs (Intel Xeon).", "Together these used 73 vCPU-minutes."]}}